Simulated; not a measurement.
{"formula": "C24H30Cl2N2O6", "space_group": "P-1", "property": "spin–orbit splittings at the band edges", "method": {"name": "r²SCAN with spin–orbit coupling", "program": "dft", "known_error": "In our tests on 11 semiconductors with no atom heavier than tellurium, r²SCAN's split-off energies were typically 5% under the measured ones (in Carrier and Wei, arXiv:cond-mat/0403409), while its gaps are usually too narrow, and its spin splittings have had only one test against measurement (Sakano et al., arXiv:1205.3005)."}, "notes": ["The bands, and so the gap, were made self-consistent with spin–orbit coupling, with no atom moved.", "The crystal has an inversion, which with time reversal keeps every level twofold, so no band's spins are split.", "Coordinates of k are in the reciprocal axes of the conventional cell.", "The remaining notes are on the crystal's structure and ground state.", "In a crystal of molecules, the gap in r²SCAN+rVV10 was typically 35 to 45% narrower than by G₀W₀ in our tests."], "structure": {"cell": {"a": 4.997, "b": 8.067, "c": 15.766, "alpha": 75.39, "beta": 89.38, "gamma": 74.97}, "sites": [["C", "2i", 0.0116, 0.4238, 0.3103], ["C", "2i", 0.0633, 0.4927, 0.5448], ["C", "2i", 0.0847, 0.7692, 0.0551], ["C", "2i", 0.1025, 0.3224, 0.1698], ["C", "2i", 0.1022, 0.0356, 0.753], ["C", "2i", 0.1108, 0.0725, 0.834], ["C", "2i", 0.116, 0.813, 0.1398], ["C", "2i", 0.1352, 0.883, 0.3023], ["C", "2i", 0.1375, 0.4074, 0.4005], ["C", "2i", 0.2178, 0.3262, 0.2567], ["C", "2i", 0.356, 0.7371, 0.1953], ["C", "2i", 0.3649, 0.7709, 0.277], ["H", "2i", 0.0609, 0.436, 0.7253], ["H", "2i", 0.1342, 0.3518, 0.58], ["H", "2i", 0.1712, 0.629, 0.6823], ["H", "2i", 0.2085, 0.2667, 0.4361], ["H", "2i", 0.2084, 0.2218, 0.0709], ["H", "2i", 0.2485, 0.5431, 0.5363], ["H", "2i", 0.2779, 0.946, 0.7332], ["H", "2i", 0.2962, 0.0131, 0.8771], ["H", "2i", 0.3049, 0.188, 0.2935], ["H", "2i", 0.2871, 0.6639, 0.9611], ["H", "2i", 0.3231, 0.4573, 0.3928], ["H", "2i", 0.396, 0.3826, 0.2433], ["H", "2i", 0.5028, 0.693, 0.04], ["H", "2i", 0.4528, 0.2902, 0.6787], ["H", "2i", 0.465, 0.3533, 0.8232], ["O", "2i", 0.1353, 0.601, 0.8602], ["O", "2i", 0.1541, 0.2005, 0.9789], ["O", "2i", 0.2882, 0.2255, 0.1294], ["N", "2i", 0.3111, 0.6952, 0.0188], ["Cl", "2i", 0.1469, 0.9204, 0.4061]], "relaxed_in": "r²SCAN+rVV10", "starting_structure": "a measured one from the Crystallography Open Database"}, "values": {"r²SCAN_gap_without_the_coupling_eV": 3.92, "r²SCAN_gap_with_the_coupling_eV": 3.92, "valence_top_at": "zone-boundary point k = (0, 0.5, 0)", "conduction_bottom_at": "zone-boundary point k = (0.5, 0, −0.5)", "valence_spin_splitting_meV": 0, "valence_spin_splitting_coefficient_α_eV_Å": 0, "conduction_spin_splitting_meV": 0, "conduction_spin_splitting_coefficient_α_eV_Å": 0}, "ground_state": {"method": "r²SCAN+rVV10", "program": "dft", "energy_above_hull_meV_per_atom": 162, "magnetic_order": "none"}, "notes_on_the_results": {"notes": ["Without the coupling, neither edge is a threefold level that lies clear of the other bands, so no split-off energy is given.", "The remaining notes are on the crystal's structure and ground state.", "Its volume ends 6% smaller than in the measured structure from which it began. The calculation leaves out thermal and zero-point expansion."]}, "run_times": {"this_property": ["r²SCAN single point, 2 runs (64 atoms): 18 s (24 k-points) and 26 s (80 k-points) on 16 vCPUs (Intel Xeon).", "r²SCAN single point with band energies, 2 runs (64 atoms, 24 k-points): 14 s (bands at 66 k-points) and 23 s (bands at 75 k-points) on 16 vCPUs.", "r²SCAN+SOC single point with band energies (64 atoms, 24 k-points, with a search for the band edges over many further k-points): 43 s on 16 vCPUs (Intel Xeon).", "Together these used 33 vCPU-minutes."]}}